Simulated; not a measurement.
{"material": "amorphous SiO₂/largely crystalline HfO₂ with an oxide layer of 75% U and 25% B", "family": "dipole layers between amorphous silica and largely crystalline hafnia", "design": {"dopant": "U", "codopant": "B", "share": 25}, "added_cations_1e14_per_cm2": {"B": 1.81, "U": 5.44}, "method": "Learned potentials made this structure. NEP89 quenched the two films, and PET-MAD relaxed them, and then, with every mass set to 25 u, melted the middle of the stack at 5000 K, held it at 3200 K for 4.5 ps, cooled it to 1400 K in 9 ps and then to 100 K, and relaxed it. r²SCAN at 500 eV (PAW, Γ point, dipole correction) then relaxed it for up to 12 steps, towards 0.12 eV/Å. Atoms tagged 0 stayed where the potentials put them, and those tagged 2 moved as one body. The undoped stacks' and crystalline oxides' values were calculated beforehand in the DFT code, with the same PAW files. A threshold shift is the vacuum step of a blank, which is the same stack with a layer of HfO₂, less this stack's.", "check_against_measurements": "This method missed its check: for six elements, differences between mean shifts were 0.32 V off, where 0.25 was allowed and predicting no change gives 0.44. That supports a large change's direction, and not its size. The other quantities are unchecked. No measured shift was compared for B. No measured shift was compared for U.", "limits": "There is no silicon channel, gate metal or fixed charge, and the layer was put at the interface by hand. The potentials have no explicit long-range electrostatics. PET-MAD's energies favour large dipoles more than r²SCAN's do, so it probably exaggerates differences between layers. The slab's free faces can set its gap. The melt's height is fixed by an assumed volume for each oxide, which the added thickness mostly repeats.", "note": "This is one small glass. Its step scatters from glass to glass by 0.6 to 1.2 V, depending on the layer, so only the mean of many is a prediction. A state's shares are as the DFT code divides it among the atoms, and another division would give other shares.", "zero_of_the_shifts": "The blank only adds HfO₂ to HfO₂, which should shift nothing, yet its vacuum step lies 0.26 ± 0.05 V from that of the stack with no layer, for an unknown cause. So the zero of these shifts is unsure by about that much, and those from the blank were mostly more negative than the measured ones.", "threshold_shift_of_all_cells_V": {"mean": -0.336, "standard_error": 0.064, "cells": 117, "mean_from_the_stack_with_no_layer": -0.076}, "r2SCAN": {"vacuum_step_hafnia_less_silica_eV": -2.047, "slab_gap_eV": 1.523, "highest_filled_state_shares": {"Si": 0.02, "O": 0.87, "Hf": 0.0, "B": 0.01, "U": 0.1}, "lowest_empty_state_shares": {"Si": 0.0, "O": 0.11, "Hf": 0.0, "B": 0.0, "U": 0.89}, "threshold_shift_V": 1.196, "largest_force_left_eV_per_angstrom": 0.085, "dopants": {"B": {"effective_coordination_number": 3.37, "oxygen_bond_angstrom": 1.411, "share_of_its_oxygens_on_Si": 0.71, "share_of_its_oxygens_on_Hf": 0.14}, "U": {"effective_coordination_number": 4.14, "oxygen_bond_angstrom": 1.996, "share_of_its_oxygens_on_Si": 0.08, "share_of_its_oxygens_on_Hf": 0.72}}, "Si_O_Si_bridges": 43, "oxygens_on_one_Si": 10, "O_O_bonds": 0}, "structure_from_the_learned_potentials": {"cell_angstrom": [10.5, 10.5, 30.0], "elements": "Si O Si O O O O O O Si O O O O Si Si O Si O Si O O O O Si O Si Si O O Si O O Si Si Si O O O Si O Si O O O Si Si Si Si O O O O O O O O O O O Si Si O O Si O O Si O O O O O O O Hf Hf O O Hf O O O Hf O O Hf O Hf O O Hf O Hf O O Hf Hf O O Hf O O Hf O O O O Hf Hf Hf O O O O O Hf O Hf O O O O O O O O Hf Hf O O O Hf Hf Hf O O O O O O Hf Hf O O B O U O O B O O U O U O O O O O O U O O O O O U O U O O", "tags": "00010100001101010001111001111001111101100101001000011001000111011110001111212111112121212121211111221211212122221112212222211211122122121222122211111111111111111111111111111", "positions_angstrom": [[9.522, 5.212, 6.421], [1.116, 10.161, 7.632], [8.882, 2.516, 6.414], [1.45, 0.006, 11.93], [2.77, 6.05, 5.589], [6.845, 1.423, 14.98], [8.828, 3.955, 5.637], [6.67, 3.954, 8.987], [2.35, 8.626, 5.707], [1.227, 9.735, 6.042], [2.956, 7.657, 11.796], [7.217, 5.521, 11.719], [7.623, 1.512, 6.147], [4.405, 8.48, 9.83], [9.323, 7.994, 6.361], [3.441, 4.464, 9.159], [2.025, 3.406, 5.326], [4.542, 7.228, 8.872], [2.175, 1.933, 7.377], [2.832, 0.526, 11.31], [8.456, 1.17, 10.484], [0.162, 1.297, 9.125], [3.048, 2.059, 11.711], [5.944, 7.46, 8.053], [6.15, 8.318, 6.673], [4.057, 10.047, 11.793], [7.361, 7.146, 11.633], [9.736, 7.93, 9.562], [2.717, 0.535, 9.668], [8.635, 5.38, 7.789], [1.447, 2.0, 5.92], [3.259, 2.628, 15.108], [6.035, 2.032, 10.849], [6.856, 0.027, 14.172], [8.436, 4.422, 11.781], [2.449, 3.567, 11.771], [1.71, 0.561, 5.199], [4.266, 3.112, 9.325], [7.112, 0.388, 12.614], [3.375, 7.465, 6.157], [9.518, 6.581, 5.579], [7.402, 1.618, 11.611], [7.717, 8.217, 6.253], [4.356, 5.768, 9.51], [3.365, 7.484, 7.782], [2.111, 4.739, 6.302], [1.323, 7.348, 11.855], [8.258, 4.146, 8.764], [6.875, 0.624, 7.314], [3.033, 4.495, 7.598], [9.944, 7.774, 7.867], [0.747, 4.6, 14.556], [9.527, 4.936, 12.838], [5.924, 9.937, 6.766], [8.842, 2.826, 8.012], [9.788, 9.506, 9.862], [4.935, 7.755, 5.702], [0.576, 4.932, 6.801], [10.242, 9.147, 5.673], [0.53, 7.32, 10.383], [9.266, 0.421, 9.317], [5.775, 2.659, 9.397], [5.98, 1.523, 8.306], [8.296, 7.443, 10.272], [4.335, 8.473, 11.431], [8.953, 4.287, 10.222], [5.835, 7.83, 11.788], [1.67, 0.915, 8.529], [10.326, 1.927, 6.042], [8.086, 10.448, 8.159], [2.308, 4.292, 10.294], [3.485, 4.332, 12.766], [3.294, 4.935, 19.46], [6.828, 1.179, 18.972], [1.441, 4.854, 24.796], [2.699, 1.555, 17.082], [8.446, 6.299, 23.266], [1.385, 3.718, 20.692], [8.506, 6.381, 21.142], [1.262, 5.434, 19.358], [10.19, 8.453, 15.812], [1.262, 9.015, 20.171], [6.689, 2.463, 22.79], [8.743, 0.306, 19.097], [1.434, 2.41, 24.734], [6.687, 3.591, 17.221], [3.19, 3.706, 24.373], [4.197, 8.692, 19.948], [6.691, 3.713, 24.377], [1.787, 0.981, 21.112], [4.944, 10.104, 24.793], [4.383, 6.656, 19.273], [10.188, 7.706, 22.775], [3.337, 3.11, 20.605], [8.447, 1.263, 21.111], [8.098, 9.624, 14.783], [8.566, 7.601, 14.85], [9.96, 2.967, 20.525], [6.694, 10.433, 22.98], [8.447, 10.111, 24.791], [6.849, 5.328, 20.658], [3.194, 5.177, 22.981], [5.122, 6.309, 21.13], [9.903, 0.019, 15.702], [10.19, 10.432, 22.969], [3.086, 8.732, 15.823], [3.189, 2.456, 22.785], [9.659, 2.659, 15.975], [4.944, 1.047, 23.271], [10.194, 8.96, 24.359], [1.442, 1.044, 23.258], [10.183, 2.46, 22.779], [6.403, 5.964, 18.859], [0.976, 3.568, 12.423], [10.227, 9.732, 17.98], [8.442, 2.418, 24.742], [4.944, 6.295, 23.27], [7.983, 3.667, 20.504], [3.195, 8.958, 24.363], [6.704, 7.711, 22.784], [3.197, 7.704, 22.78], [3.196, 10.429, 22.972], [4.938, 4.856, 24.801], [10.128, 4.307, 18.907], [5.304, 4.796, 15.285], [1.443, 7.663, 24.728], [1.124, 6.396, 21.073], [6.56, 1.602, 16.911], [9.994, 7.812, 20.707], [8.454, 7.667, 24.741], [6.693, 5.183, 22.987], [3.186, 1.921, 19.072], [8.442, 1.051, 23.264], [1.443, 6.29, 23.262], [6.577, 2.099, 20.696], [4.937, 2.413, 24.747], [6.278, 9.417, 17.318], [4.949, 7.664, 24.739], [8.443, 4.861, 24.798], [10.193, 5.177, 22.977], [4.754, 1.122, 21.132], [6.699, 8.961, 24.369], [10.189, 3.707, 24.369], [1.445, 10.104, 24.784], [6.688, 7.358, 15.603], [0.67, 9.869, 12.861], [2.682, 9.988, 18.194], [4.78, 9.026, 16.396], [10.399, 7.135, 18.853], [1.17, 5.949, 12.597], [0.435, 4.77, 13.015], [8.718, 9.16, 20.159], [0.605, 8.489, 12.799], [1.134, 8.472, 17.756], [5.354, 3.701, 20.608], [6.482, 5.557, 16.593], [1.81, 3.386, 16.999], [4.765, 6.859, 17.274], [4.625, 0.921, 16.767], [10.218, 1.599, 19.222], [8.2, 7.577, 12.951], [2.467, 7.174, 18.47], [3.061, 4.462, 14.823], [8.569, 5.711, 15.932], [8.389, 0.648, 17.062], [5.496, 9.701, 14.5], [1.242, 0.518, 16.283], [3.028, 6.236, 14.868], [10.384, 4.25, 16.508], [7.92, 2.974, 12.315], [2.988, 10.151, 20.374], [10.486, 0.055, 13.805], [0.838, 5.788, 17.022]]}, "structure_after_r2SCAN": {"cell_angstrom": [10.5, 10.5, 30.0], "elements": "Si O Si O O O O O O Si O O O O Si Si O Si O Si O O O O Si O Si Si O O Si O O Si Si Si O O O Si O Si O O O Si Si Si Si O O O O O O O O O O O Si Si O O Si O O Si O O O O O O O Hf Hf O O Hf O O O Hf O O Hf O Hf O O Hf O Hf O O Hf Hf O O Hf O O Hf O O O O Hf Hf Hf O O O O O Hf O Hf O O O O O O O O Hf Hf O O O Hf Hf Hf O O O O O O Hf Hf O O B O U O O B O O U O U O O O O O O U O O O O O U O U O O", "tags": "00010100001101010001111001111001111101100101001000011001000111011110001111212111112121212121211111221211212122221112212222211211122122121222122211111111111111111111111111111", "positions_angstrom": [[9.522, 5.212, 6.421], [1.116, 10.161, 7.632], [8.882, 2.516, 6.414], [1.532, -0.095, 11.794], [2.77, 6.05, 5.589], [7.112, 1.74, 14.82], [8.828, 3.955, 5.637], [6.67, 3.954, 8.987], [2.35, 8.626, 5.707], [1.227, 9.735, 6.042], [2.948, 7.837, 11.823], [7.258, 5.639, 11.77], [7.623, 1.512, 6.147], [4.402, 8.494, 9.818], [9.323, 7.994, 6.361], [3.425, 4.475, 9.15], [2.025, 3.406, 5.326], [4.542, 7.228, 8.872], [2.175, 1.933, 7.377], [2.892, 0.575, 11.258], [8.467, 1.327, 10.387], [0.182, 1.317, 9.128], [3.002, 2.094, 11.744], [5.944, 7.46, 8.053], [6.15, 8.318, 6.673], [4.151, 10.153, 11.752], [7.379, 7.258, 11.59], [9.728, 7.999, 9.535], [2.773, 0.586, 9.633], [8.635, 5.38, 7.789], [1.447, 2.0, 5.92], [3.423, 2.968, 14.94], [6.032, 2.105, 10.857], [7.048, 0.294, 14.106], [8.469, 4.533, 11.753], [2.494, 3.629, 11.74], [1.71, 0.561, 5.199], [4.253, 3.127, 9.338], [7.249, 0.491, 12.527], [3.375, 7.465, 6.157], [9.518, 6.581, 5.579], [7.446, 1.746, 11.542], [7.717, 8.217, 6.253], [4.333, 5.779, 9.531], [3.365, 7.484, 7.782], [2.111, 4.739, 6.302], [1.332, 7.508, 11.841], [8.258, 4.146, 8.764], [6.875, 0.624, 7.314], [3.033, 4.495, 7.598], [9.944, 7.774, 7.867], [0.754, 4.98, 14.545], [9.602, 5.062, 12.755], [5.924, 9.937, 6.766], [8.842, 2.826, 8.012], [9.744, 9.568, 9.88], [4.935, 7.755, 5.702], [0.576, 4.932, 6.801], [10.242, 9.147, 5.673], [0.532, 7.453, 10.397], [9.262, 0.475, 9.282], [5.761, 2.672, 9.379], [5.98, 1.523, 8.306], [8.289, 7.484, 10.216], [4.365, 8.568, 11.411], [8.961, 4.359, 10.206], [5.851, 7.911, 11.782], [1.67, 0.915, 8.529], [10.326, 1.927, 6.042], [8.086, 10.448, 8.159], [2.257, 4.286, 10.259], [3.624, 4.463, 12.586], [3.547, 5.505, 19.237], [7.089, 1.773, 18.776], [1.705, 5.509, 24.577], [2.921, 2.037, 16.874], [8.71, 6.954, 23.047], [1.642, 4.305, 20.443], [8.77, 7.011, 20.913], [1.532, 6.044, 19.144], [10.524, 8.96, 15.721], [1.572, 9.665, 20.168], [6.954, 3.118, 22.571], [9.012, 0.876, 18.93], [1.699, 3.066, 24.514], [7.146, 4.088, 16.92], [3.454, 4.361, 24.153], [4.482, 9.315, 19.67], [6.955, 4.368, 24.157], [2.078, 1.649, 20.885], [5.208, 10.76, 24.573], [4.62, 7.223, 19.079], [10.452, 8.361, 22.556], [3.588, 3.671, 20.384], [8.725, 1.892, 20.895], [8.332, 9.957, 14.72], [8.933, 8.03, 14.624], [10.21, 3.554, 20.33], [6.958, 11.088, 22.76], [8.711, 10.766, 24.571], [7.116, 5.944, 20.456], [3.458, 5.832, 22.761], [5.388, 6.936, 20.908], [10.108, 0.731, 15.517], [10.455, 11.087, 22.75], [3.178, 9.154, 15.736], [3.453, 3.111, 22.566], [9.995, 2.931, 15.815], [5.208, 1.703, 23.051], [10.458, 9.615, 24.139], [1.706, 1.7, 23.039], [10.447, 3.115, 22.56], [6.624, 6.442, 18.623], [1.121, 3.708, 12.588], [10.571, 10.316, 17.881], [8.706, 3.073, 24.523], [5.208, 6.95, 23.05], [8.247, 4.284, 20.292], [3.46, 9.613, 24.144], [6.968, 8.366, 22.565], [3.462, 8.36, 22.561], [3.46, 11.084, 22.753], [5.202, 5.512, 24.581], [10.354, 4.9, 18.71], [5.319, 5.196, 15.384], [1.708, 8.318, 24.509], [1.392, 7.004, 20.854], [6.812, 2.077, 16.729], [10.272, 8.422, 20.496], [8.718, 8.322, 24.522], [6.957, 5.839, 22.768], [3.46, 2.444, 18.85], [8.706, 1.707, 23.045], [1.707, 6.946, 23.043], [6.838, 2.723, 20.486], [5.201, 3.068, 24.527], [6.443, 9.914, 17.202], [5.213, 8.319, 24.52], [8.708, 5.516, 24.578], [10.457, 5.833, 22.757], [5.01, 1.754, 20.908], [6.963, 9.616, 24.149], [10.454, 4.362, 24.149], [1.709, 10.76, 24.564], [6.993, 7.728, 15.396], [0.708, 9.985, 12.789], [2.93, 10.532, 17.966], [4.875, 9.559, 16.381], [10.677, 7.756, 18.629], [1.249, 6.079, 12.536], [0.495, 4.948, 12.993], [8.97, 9.763, 20.013], [0.528, 8.59, 12.871], [1.358, 8.984, 17.361], [5.606, 4.307, 20.389], [6.761, 6.037, 16.382], [2.038, 3.868, 16.839], [5.028, 7.45, 17.079], [4.87, 1.434, 16.603], [10.451, 2.227, 18.975], [8.253, 7.797, 12.85], [2.712, 7.772, 18.311], [3.19, 4.802, 14.605], [8.878, 6.208, 15.807], [8.582, 1.052, 16.917], [5.67, 10.029, 14.48], [1.49, 0.941, 16.043], [3.14, 6.569, 14.623], [10.575, 4.663, 16.455], [7.961, 3.085, 12.287], [3.246, 10.754, 20.148], [10.593, 0.336, 13.634], [1.082, 6.252, 16.877]]}, "run_times": ["melt and quench of 2 cells with the learned potential PET-MAD, 64 runs (173 atoms): 2,401 to 6,276 s each on 4 vCPUs (AMD EPYC, Intel Xeon).", "r²SCAN relaxation, 126 runs (173 atoms): 574 to 7,458 s each on 16 vCPUs (AMD EPYC, Intel Xeon).", "HSE06 single point, 4 runs (173 atoms): 693 to 2,666 s each on 16 vCPUs (AMD EPYC, Intel Xeon)."]}